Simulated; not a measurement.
{"formula": "Mg4GaSn2", "space_group": "P1", "property": "orbital make-up of the electronic states", "method": {"name": "r²SCAN, with Löwdin's projections of the states", "program": "our DFT code", "known_error": "In our tests on 61 crystals, our DFT code and VASP agreed within 0.05 eV on a centre and 1 point on a share nine times in ten, but another choice of orbitals often changes a share by 10 to 60% of itself, and typically moves a centre by 0.1 eV, or by 0.3 for an early metal's d and 0.7 for a metal's p."}, "notes": ["Our DFT code projects the states on free atoms' orbitals, made orthogonal by Löwdin's method, and our own script averages over energy, so counts and shares are approximate.", "A shell's centre is the mean energy of the middle 80% of its filled states, over all its element's atoms, and its marks are the means around their 10% and 90% points. Its count includes its share of the bonds, so a formally empty shell has one too.", "Energies are from the Fermi level, and states are counted down to −17 eV. A shell may have gaps between its marks, so its centre is a mean and needn't be a level. Weight in a distant band can pull a mark far out, and the centre too.", "Densities of states are of both spins, and are converged to about 5%, except beside narrow peaks and in dips. Those at the Fermi level are averaged over about 0.1 eV, so beside a steep edge they take in its tail.", "The rest of the states lies in shells that aren't named, such as most elements' outer s, or in no orbital, as between the atoms. Most metals' empty p shells aren't projected on, so their neighbours' counts and shares take in part of that weight.", "These states are calculated without spin–orbit coupling, which would split Sn 5p.", "The remaining notes are on the crystal's structure and ground state.", "r²SCAN puts grey tin, the reference for Sn, about 0.1 eV per atom too far below white tin, the metal (against the real difference in Mehl et al., arXiv:2010.07168). So a metal's formation energy can be about 0.1 eV too high for each Sn atom, as our fit to measured intermetallics also finds, with a wide scatter. That changes its energy above the hull only where elemental Sn is a competing phase."], "caution": "The crystal's structure or ground state is in some doubt; see the notes after the results.", "structure": {"cell": {"a": 6.424, "b": 6.52, "c": 8.86, "alpha": 103.49, "beta": 103.5, "gamma": 107.98}, "sites": [["Mg", "1a", 0, 0, 0], ["Mg", "1a", 0.1028, 0.2228, 0.5978], ["Mg", "1a", 0.0904, 0.6913, 0.5488], ["Mg", "1a", 0.3296, 0.5405, 0.1197], ["Mg", "1a", 0.5405, 0.5022, 0.5093], ["Mg", "1a", 0.6082, 0.0592, 0.1762], ["Mg", "1a", 0.6093, 0.0447, 0.6254], ["Mg", "1a", 0.8238, 0.5219, 0.1149], ["Ga", "1a", 0.0771, 0.3242, 0.3001], ["Ga", "1a", 0.7538, 0.8197, 0.3716], ["Sn", "1a", 0.2323, 0.961, 0.3273], ["Sn", "1a", 0.384, 0.153, 0.8769], ["Sn", "1a", 0.4783, 0.7016, 0.8374], ["Sn", "1a", 0.9352, 0.5236, 0.8083]], "relaxed_in": "r²SCAN", "starting_structure": "a calculated one from the Alexandria database"}, "values": {"filled_shells": {"Ga 4s": {"electrons_per_atom": 1.6, "centre_eV": -6.2, "lower_mark_eV": -8.7, "upper_mark_eV": -2.1}, "Ga 4p": {"electrons_per_atom": 3.3, "centre_eV": -2.39, "lower_mark_eV": -5.7, "upper_mark_eV": -0.5}, "Sn 5s": {"electrons_per_atom": 1.7, "centre_eV": -7.27, "lower_mark_eV": -9.4, "upper_mark_eV": -2.6}, "Sn 5p": {"electrons_per_atom": 3.6, "centre_eV": -2.61, "lower_mark_eV": -5.8, "upper_mark_eV": -0.6}}, "states_at_the_fermi_level_per_eV_per_atom": 0.3, "mean_states_per_eV_per_atom_in_ranges_from_the_fermi_level": {"−1.5 to 0 eV": 0.4, "−0.3 to 0 eV": 0.36, "0 to 0.3 eV": 0.29, "0 to 1.5 eV": 0.36}, "shares_at_the_fermi_level_percent": {"Sn 5p": 45, "Ga 4p": 26, "Sn 5s": 4, "Ga 4s": 2, "the rest": 22}, "states_at_the_fermi_level_per_eV_per_atom_of_its_element": {"Ga 4s": 0.039, "Ga 4p": 0.55, "Sn 5s": 0.046, "Sn 5p": 0.47}}, "ground_state": {"method": "r²SCAN", "program": "our DFT code", "energy_above_hull_meV_per_atom": 160, "magnetic_order": "none"}, "notes_on_the_results": {"notes": ["Within 1.5 eV of the Fermi level the density of states, per eV and atom and averaged over about 0.1 eV, is highest (0.45) at −0.85 eV. Within 1.5 eV of the Fermi level it is lowest (0.28) at +0.25 eV.", "The remaining notes are on the crystal's structure and ground state.", "The crystal's relaxation moved far from the starting structure."]}, "run_times": {"this_property": ["Our DFT code, r²SCAN single point with density of states (14 atoms, 180 k-points, 1,056-point k-mesh for the density of states): 6.4 min on 16 vCPUs (Intel Xeon)."]}}